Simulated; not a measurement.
{"formula": "Ba2SrThSe7", "space_group": "Imm2", "property": "effective masses", "method": {"name": "r²SCAN+rVV10 without spin–orbit coupling or phonons, as the bare bands' conductivity masses, averaged over each edge's carriers at 300 K", "program": "The DFT code and BoltzTraP2 26.3.1", "known_error": "We have no test on the bands of thorium, whose masses depend strongly on the functional."}, "notes": ["A carrier's mass is the harmonic mean over directions.", "The distance to the next band is the least at one k-point, among the states within 0.1 eV of the edge.", "Values are capped at 50 mₑ. A heavier mass is only rough, and the interpolation's noise can make it far too light.", "In reality an actinide's 5f bands are much changed by spin–orbit coupling and by correlation, which are left out, so the figures for any edge that is made of them are only a rough guide.", "Coordinates of k are in the reciprocal axes of the conventional cell."], "caution": "The crystal's structure or ground state is in some doubt; see the notes after the results.", "structure": {"cell": {"a": 5.749, "b": 12.426, "c": 9.411}, "sites": [["Ba", "4d", 0, 0.2605, 0], ["Sr", "2a", 0, 0, 0.2893], ["Th", "2b", 0, 0.5, 0.3833], ["Se", "2a", 0, 0, 0.9492], ["Se", "4c", 0.2921, 0, 0.586], ["Se", "4d", 0, 0.2647, 0.3427], ["Se", "4d", 0, 0.4045, 0.6838]], "relaxed_in": "r²SCAN+rVV10", "starting_structure": "a calculated one, made by putting other elements into a structure from the Materials Project or the Crystallography Open Database and relaxing it with the learned potential PET-OMat"}, "values": {"electron_mass_mₑ": 0.38, "electron_masses_by_direction_mₑ": {"along a": 0.14, "along c": 1.3, "along b": "over 50"}, "electron_density_of_states_mass_mₑ": 1.8, "effective_density_of_conduction_states_at_300_K_per_cm3": 5.9e+19, "conduction_bottom_at": "zone-boundary point k = (0.5, 0.5, 0)", "distance_to_the_next_conduction_band_eV": 0.94, "hole_mass_mₑ": 1.2, "hole_masses_by_direction_mₑ": {"along b": 0.61, "along a": 1.2, "along c": 7.8}, "hole_density_of_states_mass_mₑ": 2.2, "effective_density_of_valence_states_at_300_K_per_cm3": 8.3e+19, "valence_top_at": "near k = (0.51, 0, 0)", "distance_to_the_next_valence_band_eV": 0.22}, "ground_state": {"method": "r²SCAN+rVV10", "program": "dft", "energy_above_hull_meV_per_atom": 21, "magnetic_order": "none"}, "notes_on_the_results": {"notes": ["Electrons, whose edge lies at the zone-boundary point k = (0.5, 0.5, 0): 0.14 mₑ along a, 1.29 along c and 120 along b, with a harmonic mean of 0.38. Their density-of-states mass, with all bands and valleys, is 1.77 mₑ. At the edge's own wavevector, the next band lies 1.04 eV higher. Among the states within 0.1 eV of the edge, that vertical distance falls to about 0.94 eV.", "The remaining notes are on the crystal's structure and ground state.", "At its size, the gap in r²SCAN+rVV10 is typically 20 to 40% too narrow, by our tests, and can be under half the real one."]}, "run_times": {"this_property": ["r²SCAN+rVV10 single point with band energies, 6 runs (11 atoms, 32 k-points): from 6 s (bands at 38 k-points) to 45 s (bands at 258 k-points) on 16 vCPUs, summing to 2.7 min.", "r²SCAN+rVV10 single point with band energies (11 atoms, 32 k-points, bands at 1 k-point): 14 s on 4 vCPUs (Intel Xeon).", "BoltzTraP2, band interpolation and Boltzmann transport (11 atoms, 4 bands, 733 irreducible k-points): 19 s on 4 vCPUs (AMD EPYC).", "Together these used 46 vCPU-minutes."]}}